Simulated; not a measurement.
{"formula": "Nb2VW2Mo4", "space_group": "C2/m", "property": "relaxed structure and formation energy", "method": {"name": "r²SCAN", "program": "dft", "known_error": "On alloys and other crystals with few anions or none in our tests, it missed measured formation enthalpies by 0.05 eV per atom and volumes by 1.5% on average. Its competing phases and elements may have used any of our builds. Put on one zero, their energies agreed within 0.13 meV per atom in nine of ten, but about one magnetic run in fifty ended in another state."}, "notes": ["A learned potential took the relaxation's first steps, and DFT finished it. No distortion of lower symmetry was looked for, except any that an order of spins or orbitals brings, so the crystal may be unstable against one.", "The values with spin–orbit coupling rest on a further run, with no atom moved. All the others leave it out.", "The hull is built from a list of measured and predicted phases of these elements, in the same method. Most of those were relaxed by a learned potential and then loosely by DFT, which in a few left the potential's cell as it was.", "In our tests the cohesive energies of 22 transition metals missed by 0.4 eV per atom on average, and a compound carries its elements' errors in proportion.", "The states at the Fermi level are averaged over about 0.1 eV.", "A label such as Mo1 counts that element's sites, in the structure's order.", "The formation energy is relative to bcc Nb, bcc V, bcc W and bcc Mo.", "Our list of phases has no other structure of this formula, so none was compared."], "structure": {"cell": {"a": 13.475, "b": 3.164, "c": 7.075, "beta": 108.49}, "sites": [["Nb", "4i", 0.3362, 0, 0.9985], ["V", "2a", 0, 0, 0], ["W", "4i", 0.1095, 0, 0.6624], ["Mo", "4i", 0.2224, 0, 0.3378], ["Mo", "4i", 0.4447, 0, 0.6672]], "relaxed_in": "r²SCAN", "before_relaxation": {"source": "a calculated one from the Alexandria database", "space_group": "C2/m", "cell": {"a": 13.53, "b": 3.187, "c": 7.109, "beta": 108.5}, "sites": [["Nb", "4i", 0.3362, 0, 0.9987], ["V", "2a", 0, 0, 0], ["W", "4i", 0.1095, 0, 0.6622], ["Mo", "4i", 0.2224, 0, 0.3377], ["Mo", "4i", 0.4447, 0, 0.6672]]}}, "values": {"formation_energy_eV_per_atom": -0.06, "energy_above_hull_meV_per_atom": 57, "cohesive_energy_eV_per_atom": 6.28, "band_gap_eV": 0.0, "states_at_fermi_level_per_eV_per_atom": 0.49, "unenhanced_sommerfeld_coefficient_mJ_per_K2_per_mol_of_atoms": 1.16, "density_g_per_cm3": 11.47, "volume_Å3_per_atom": 15.89, "magnetic_order": "none", "formation_energy_with_spin_orbit_eV_per_atom": -0.055, "band_gap_with_spin_orbit_eV": 0.0, "states_at_fermi_level_with_spin_orbit_per_eV_per_atom": 0.49, "dimensions_of_bonding": 3, "is_polar": false, "nearest_neighbours_Å": {"Mo–Mo": 2.69, "Nb–V": 2.71, "W–Mo": 2.72}, "neighbours": {"Nb": "2 V at 2.71 Å, 5 Mo (2 at 2.76 and 3 at 3.13 to 3.23 Å), 3 W (2 at 2.77 and 1 at 3.22 Å) and 4 Nb (2 at 2.82 and 2 at 3.16 Å)", "V": "4 Nb at 2.71 Å, 6 Mo (4 at 2.74 and 2 at 3.19 Å), 2 V at 3.16 Å and 2 W at 3.18 Å", "W": "7 Mo (6 at 2.72 to 2.76 and 1 at 3.13 Å), 3 Nb (2 at 2.77 and 1 at 3.22 Å), 3 W (1 at 3.11 and 2 at 3.16 Å) and 1 V at 3.18 Å", "Mo1": "7 Mo (2 at 2.69, 2 at 2.74 and 3 at 3.16 Å), 3 Nb (2 at 2.76 and 1 at 3.23 Å), 3 W (2 at 2.76 and 1 at 3.13 Å) and 1 V at 3.19 Å", "Mo2": "4 W (2 at 2.72 and 2 at 2.74 Å), 2 V at 2.74 Å, 6 Mo (2 at 2.74, 3 at 3.16 and 1 at 3.17 Å) and 2 Nb at 3.13 and 3.14 Å"}, "lowest_mixture_of_other_formulas": [{"formula": "Nb4Mo5", "space_group": "P-3m1", "share_of_atoms": 0.353, "formation_energy_eV_per_atom": -0.133, "structure_is_by_analogy": true}, {"formula": "NbWMo2", "space_group": "Fm-3m", "share_of_atoms": 0.261, "formation_energy_eV_per_atom": -0.107, "structure_is_from": "OQMD"}, {"formula": "VW3", "space_group": "Fm-3m", "share_of_atoms": 0.209, "formation_energy_eV_per_atom": -0.092, "structure_is_from": "the Materials Project"}, {"formula": "VMo2", "space_group": "I4/mmm", "share_of_atoms": 0.176, "formation_energy_eV_per_atom": -0.131, "structure_is_from": "Alexandria"}], "energy_above_that_mixture_meV_per_atom": 57}, "notes_on_the_results": {"notes": ["No lower state came from starting with parallel or opposed spins."]}, "run_times": {"relaxation_and_ground_state": ["The learned potential PET-OMat, first guess at the structure, which DFT may not use (9 atoms): 9 s on 4 vCPUs (AMD EPYC).", "r²SCAN single point, 4 runs (9 atoms): from 17 s (240 k-points, light settings) to 26 s (288 k-points, light settings) on 4 vCPUs (Intel Xeon), summing to 86 s.", "r²SCAN single point, 8 runs: from 7 s (9 atoms, 240 k-points, spin-polarised, light settings) to 36 s (18 atoms, 120 k-points, spin-polarised, light settings) on 16 vCPUs, summing to 2.0 min.", "r²SCAN relaxation, 2 runs (9 atoms, 6 steps): 12 s (288 k-points) and 32 s (648 k-points) on 16 vCPUs.", "r²SCAN single point with band energies (9 atoms, 405 k-points, bands at 424 k-points): 10 s on 16 vCPUs (AMD EPYC).", "r²SCAN single point with density of states (9 atoms, 135 k-points, 1,080-point k-mesh for the density of states): 19 s on 16 vCPUs (Intel Xeon).", "r²SCAN+SOC single point with density of states (9 atoms, 135 k-points, 1,080-point k-mesh for the density of states): 54 s on 16 vCPUs (Intel Xeon).", "Together these used 72 vCPU-minutes."]}}